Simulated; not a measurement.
{"formula": "CeTiAsO2", "space_group": "Cmcm", "property": "plasma frequency and Fermi velocity", "method": {"name": "r²SCAN", "program": "The DFT code and BoltzTraP2 26.3.1", "known_error": "In our tests on 28 metals, its plasma frequencies missed the measured ones by 13% in the median and were mostly too high, most of all in the magnets Fe and FeSn, at 1.7 and 2.6 times the measured."}, "notes": ["BoltzTraP2 interpolated the bands from 15811 irreducible k-points. The sums over the Fermi surface are at 300 K, without spin–orbit coupling. The plasma frequency is Drude's, unscreened. All electrons are taken to have one mean free path λ, which isn't calculated. Correlations that make electrons heavier are left out.", "These are the figures of the magnetic order that is given, and can change much with that order.", "Where Ce's 4f states lie at the Fermi level, their correlation can make the real velocity and plasma frequency far lower.", "The remaining notes are on the crystal's structure and ground state.", "r²SCAN leaves the 4f electron of trivalent Ce at the Fermi level, which can make an insulator a metal. A partly filled 4f shell has several states in r²SCAN, and a calculation can end in one that is up to 0.1 eV per atom above the lowest.", "Without a U, r²SCAN can turn an insulating oxide or halide with moments into a metal.", "r²SCAN can give a metal moments that are too large, or that the real one lacks, and can choose the wrong order."], "caution": "The crystal's structure or ground state is in some doubt; see the notes after the results.", "values": {"plasma_frequency_eV": 1.69, "rms_fermi_velocity_1e5_m_per_s": 1.44, "resistivity_times_mean_free_path_1e-16_ohm_m2": 49.1, "lowest_plasma_frequency_eV": 0.29, "highest_plasma_frequency_eV": 2.24, "resistivity_times_mean_free_path_along_best_axis_1e-16_ohm_m2": 31.2, "resistivity_times_mean_free_path_along_worst_axis_1e-16_ohm_m2": 291, "spin_polarisation_of_current_percent": -61}, "structure": {"cell": {"a": 3.741, "b": 11.49, "c": 7.097}, "sites": [["Ce", "4c", 0, 0.2723, 0.25], ["Ti", "4a", 0, 0, 0], ["As", "4c", 0, 0.5447, 0.25], ["O", "8f", 0, 0.1626, 0.5537]], "relaxed_in": "r²SCAN", "starting_structure": "a calculated one from the Alexandria database"}, "ground_state": {"method": "r²SCAN", "program": "dft", "energy_above_hull_meV_per_atom": 0, "magnetic_order": "ferromagnetic", "kind_of_order_is_decided_in_this_method": false}, "notes_on_the_results": {"notes": ["The plasma frequency is 2.24 eV along a, 1.87 along c and 0.29 along b, with a root mean square of 1.69.", "The resistivity times λ is 31.2 × 10⁻¹⁶ Ω m² along a, 39.1 along c and 291 along b, with a harmonic mean of 49.1.", "The mean plasma frequency is 0.74 eV for the majority spin and 1.52 eV for the minority spin, which add in squares. In these sums the two spins have 0.75 and 0.06 states per eV and atom, with root-mean-square velocities of 0.66 and 4.92 × 10⁵ m/s. With one relaxation time, the current's spin polarisation is 61%, in favour of the minority spin.", "The remaining notes are on the crystal's structure and ground state.", "The magnetic order is undecided, since the lowest states are too close to rank with confidence."]}, "run_times": {"this_property": ["r²SCAN single point with band energies, 34 runs (10 atoms, 616 k-points, spin-polarised): from 30 s (bands at 261 k-points) to 2.0 min (bands at 879 k-points) on 16 vCPUs, summing to 27 min.", "BoltzTraP2, band interpolation and Boltzmann transport, 3 runs (10 atoms, 8 bands): from 7 s (261 irreducible k-points) to 25 s (2,002 irreducible k-points) on 4 vCPUs (AMD EPYC), summing to 39 s.", "BoltzTraP2, band interpolation and Boltzmann transport, 2 runs (10 atoms, 8 bands): 62 s (5,548 irreducible k-points) and 13 min (15,811 irreducible k-points) on 32 vCPUs (Intel Xeon).", "Together these used 15 vCPU-hours."]}}